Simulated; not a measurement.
{"formula": "Na2PaS3", "space_group": "C2/m", "property": "effective masses", "method": {"name": "r²SCAN without spin–orbit coupling or phonons, as the bare bands' conductivity masses, averaged over each edge's carriers at 300 K", "program": "The DFT code and BoltzTraP2 26.3.1"}, "notes": ["A carrier's mass is the harmonic mean over directions.", "The distance to the next band is the least at one k-point, among the states within 0.1 eV of the edge.", "The moments are held in their order, which a real crystal may have lost at 300 K. Another order, even of nearly the same energy, can halve or double a heavy mass.", "Values are capped at 50 mₑ. A heavier mass is only rough, and the interpolation's noise can make it far too light.", "In reality an actinide's 5f bands are much changed by spin–orbit coupling and by correlation, which are left out, so the figures for any edge that is made of them are only a rough guide.", "Coordinates of k are in the reciprocal axes of the conventional cell.", "The remaining notes are on the crystal's structure and ground state.", "Few compounds of Pa have been made, so a missing competing phase is likelier than usual.", "A partly filled 5f shell has several states in r²SCAN, and a calculation can end in one that is up to 0.1 eV per atom above the lowest, with another gap and another ranking of the magnetic orders.", "r²SCAN puts the filled 5f levels of protactinium too high and the empty ones too low, so the real gap may be much wider than r²SCAN's.", "With spin–orbit coupling a gap in r²SCAN is usually too narrow, so it needn't be nearer the real one than the gap without.", "r²SCAN can choose the wrong magnetic order, or give one to a crystal that really has none."], "caution": "Some of these results are doubtful; see the notes after them.", "structure": {"cell": {"a": 7.061, "b": 12.217, "c": 7.004, "beta": 109.77}, "sites": [["Na", "2a", 0, 0, 0], ["Na", "2d", 0, 0.5, 0.5], ["Na", "4g", 0, 0.3395, 0], ["Pa", "4h", 0, 0.1673, 0.5], ["S", "4i", 0.2252, 0, 0.7335], ["S", "8j", 0.2455, 0.1766, 0.2686]], "relaxed_in": "r²SCAN", "starting_structure": "a calculated one from the Alexandria database"}, "values": {"electron_mass_mₑ": 8.7, "electron_masses_by_direction_mₑ": {"at 6° from [101]": 4.7, "at 6° from [10−1]": 13, "along b": 19}, "electron_density_of_states_mass_mₑ": 14, "effective_density_of_conduction_states_at_300_K_per_cm3": 1.3e+21, "conduction_bottom_at": "near k = (0.39, 0.34, −0.44)", "distance_to_the_next_conduction_band_of_its_spin_eV": 0.01, "hole_mass_mₑ": "over 50", "hole_masses_by_direction_mₑ": {"at 4° from c": "over 50", "along b": "over 50", "at 4° from the normal to the bc plane": "over 50"}, "hole_density_of_states_mass_mₑ": 30, "effective_density_of_valence_states_at_300_K_per_cm3": 4.1e+21, "valence_top_at": "zone-boundary point k = (0, 1, 0)", "distance_to_the_next_valence_band_of_its_spin_eV": 2.36}, "ground_state": {"method": "r²SCAN", "program": "dft", "energy_above_hull_meV_per_atom": 0, "magnetic_order": "antiferromagnetic"}, "notes_on_the_results": {"notes": ["The conduction band comes within 0.02 eV of its bottom at the zone-boundary point k = (0, 1, 0) too.", "Holes, whose edge lies at the zone-boundary point k = (0, 1, 0): 150 mₑ at 4° from c, 930 along b and 1600 at 4° from the normal to the bc plane, with a harmonic mean of 360. Their density-of-states mass, with all bands and valleys, is 30.0 mₑ. At the edge's own wavevector, the next band of its spin lies 2.44 eV lower. Among the states within 0.1 eV of the edge, that vertical distance falls to about 2.36 eV.", "The gap of these bands, 0.84 eV, is well under HSE06's, 2.23, so their edges may be other states than the real ones, or have other shapes.", "The remaining notes are on the crystal's structure and ground state.", "The ground state's moments on protactinium are the spins alone, without the orbital moments that spin–orbit coupling brings. The real moments on protactinium, and their order, may be quite different, or they may vanish."], "on_the_method": {"known_error": "We have no test on magnets or on bands as narrow as its electrons' and holes', whose masses depend strongly on the functional, and whose real carriers often hop as small polarons."}}, "run_times": {"this_property": ["r²SCAN single point with band energies, 6 runs (12 atoms, 135 k-points, spin-polarised): from 24 s (bands at 1 k-point) to 96 s (bands at 320 k-points) on 16 vCPUs (Intel Xeon), summing to 5.2 min.", "BoltzTraP2, band interpolation and Boltzmann transport (12 atoms, 10 bands, 388 irreducible k-points): 6 s on 4 vCPUs (AMD EPYC).", "Together these used 84 vCPU-minutes."]}}